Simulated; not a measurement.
{"formula": "V3(P2S6)2", "space_group": "C2", "property": "relaxed structure and formation energy", "method": {"name": "r²SCAN+rVV10", "program": "dft", "known_error": "On layered crystals in our tests, it missed measured formation enthalpies by 0.08 eV per atom and volumes by 1.9% on average. Its competing phases and elements may have used any of our builds. Put on one zero, their energies agreed within 0.13 meV per atom in nine of ten, but about one magnetic run in fifty ended in another state."}, "notes": ["A learned potential took the relaxation's first steps, and DFT finished it. No distortion of lower symmetry was looked for, except any that an order of spins or orbitals brings, so the crystal may be unstable against one.", "The hull is built from a list of measured and predicted phases of these elements, in the same method. Most of those were relaxed by a learned potential and then loosely by DFT, which in a few left the potential's cell as it was.", "In our tests the cohesive energies of 22 transition metals missed by 0.4 eV per atom on average, and a compound carries its elements' errors in proportion.", "A label such as V1 counts that element's sites, in the structure's order.", "The formation energy is relative to bcc V, black P (measured enthalpies usually start from red P or else from white P, which lies higher) and orthorhombic S₈.", "Our list of phases has no other structure of this formula, so none was compared.", "The relaxed crystal is itself among the listed phases, one from the Materials Project.", "Without a U, r²SCAN+rVV10 can turn an insulating sulfide or selenide with moments into a metal, as r²SCAN did GaV₄S₈ in our tests, though most such metals had no gap in HSE06 either.", "r²SCAN+rVV10 can give a metal moments that are too large, or that the real one lacks, and can choose the wrong order."], "caution": "Some of these results are doubtful; see the notes after them.", "structure": {"cell": {"a": 5.885, "b": 10.238, "c": 12.879, "beta": 99.08}, "sites": [["V", "2a", 0, 0, 0], ["V", "2a", 0, 0.3347, 0], ["V", "2b", 0, 0.8404, 0.5], ["P", "4c", 0.0289, 0.6671, 0.0854], ["P", "4c", 0.031, 0.1632, 0.5849], ["S", "4c", 0.1014, 0.9886, 0.3757], ["S", "4c", 0.1201, 0.1675, 0.8767], ["S", "4c", 0.125, 0.4991, 0.8755], ["S", "4c", 0.1258, 0.6774, 0.3761], ["S", "4c", 0.126, 0.8355, 0.8764], ["S", "4c", 0.1521, 0.3197, 0.3761]], "relaxed_in": "r²SCAN+rVV10", "before_relaxation": {"source": "a calculated one from the Materials Project", "space_group": "C2", "cell": {"a": 5.933, "b": 10.369, "c": 13.412, "beta": 98.44}, "sites": [["V", "2a", 0, 0, 0], ["V", "2a", 0, 0.3412, 0], ["V", "2b", 0, 0.8473, 0.5], ["P", "4c", 0.0281, 0.6706, 0.0821], ["P", "4c", 0.029, 0.17, 0.5819], ["S", "4c", 0.0974, 0.9953, 0.3795], ["S", "4c", 0.1187, 0.1707, 0.8849], ["S", "4c", 0.1304, 0.5013, 0.8822], ["S", "4c", 0.1298, 0.688, 0.3794], ["S", "4c", 0.1305, 0.8402, 0.8828], ["S", "4c", 0.158, 0.3236, 0.38]]}}, "values": {"formation_energy_eV_per_atom": -0.656, "energy_above_hull_meV_per_atom": 14, "cohesive_energy_eV_per_atom": 4.12, "band_gap_eV": 0.0, "states_at_fermi_level_per_eV_per_atom": 0.26, "unenhanced_sommerfeld_coefficient_mJ_per_K2_per_mol_of_atoms": 0.61, "density_g_per_cm3": 2.87, "volume_Å3_per_atom": 20.16, "magnetic_order": "ferrimagnetic", "kind_of_order_is_decided_in_this_method": false, "net_moment_μB_per_formula_unit": 1.09, "dimensions_of_bonding": 2, "is_polar": true, "nearest_neighbours_Å": {"P–S": 2.01, "V–S": 2.35}, "neighbours": {"V1 and V2": "6 S at 2.50 to 2.52 Å [VS₆ octahedron, angles 85 to 96°]", "V3": "6 S (2 at 2.35, 2 at 2.40 and 2 at 2.50 Å) [VS₆ octahedron, angles 80 to 103°]", "P1 and P2": "3 S at 2.01 to 2.05 Å and 1 P at 2.16 to 2.17 Å", "S1, S4 and S6": "1 P at 2.01 to 2.05 Å and 1 V at 2.35 to 2.50 Å (P–S–V 104 to 110°)", "S2, S3 and S5": "1 P at 2.04 to 2.05 Å and 2 V at 2.50 to 2.52 Å"}, "shortest_distances_of_other_pairs_Å": {"V–V": 3.39}, "lowest_mixture_of_other_formulas": [{"formula": "VPS3", "space_group": "C2/m", "share_of_atoms": 0.602, "formation_energy_eV_per_atom": -0.792, "structure_is_from": "the Materials Project"}, {"formula": "V2P4S13", "space_group": "P-1", "share_of_atoms": 0.357, "formation_energy_eV_per_atom": -0.515, "structure_is_from": "the Materials Project"}, {"formula": "P4S7", "space_group": "P2_1/c", "share_of_atoms": 0.041, "formation_energy_eV_per_atom": -0.223, "structure_is_from": "the Materials Project"}], "energy_above_that_mixture_meV_per_atom": 14}, "notes_on_the_results": {"notes": ["The states at the Fermi level are averaged over about 0.1 eV. Its bands overlap so little that this average may be what gives it most of them, so they and the Sommerfeld coefficient are only rough.", "Through their 6 S, V1 and V2 each share edges with 3 V, and corners with 6 P. Through its 6 S, V3 shares corners with 6 P. Through its 3 S, P1 shares corners with 6 V. Through its 3 S, P2 shares corners with 3 V.", "The strongest bonds, judged by their lengths, form layers, and the shortest contact between those is S–S at 3.66 Å.", "The magnetic order is undecided, since the lowest states are too close to rank with confidence.", "Any gap is under 0.05 eV, as the valence and conduction bands touch or nearly do."]}, "run_times": {"relaxation_and_ground_state": ["The learned potential PET-OMat, first guess at the structure, which DFT may not use (19 atoms): 10 s on 4 vCPUs (Intel Xeon).", "r²SCAN+rVV10 single point, 24 runs: from 11 s (19 atoms, 147 k-points, light settings) to 69 s (38 atoms, 80 k-points, spin-polarised, light settings) on 16 vCPUs (AMD EPYC), summing to 16 min.", "r²SCAN+rVV10 relaxation, 6 runs (spin-polarised): from 61 s (19 atoms, 288 k-points, 2 steps) to 4.7 min (38 atoms, 150 k-points, 2 steps) on 16 vCPUs (AMD EPYC), summing to 13 min.", "r²SCAN+rVV10 single point with band energies, 3 runs (19 atoms, 300 k-points, spin-polarised): from 49 s (bands at 20 k-points) to 94 s (bands at 204 k-points) on 16 vCPUs (AMD EPYC), summing to 3.5 min.", "Together these used 8.6 vCPU-hours."]}}